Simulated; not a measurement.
{"formula": "CePuH2I4", "space_group": "P-6m2", "property": "orbital make-up of the electronic states", "method": {"name": "r²SCAN+rVV10, with Löwdin's projections of the states", "program": "our DFT code", "known_error": "In our tests on 61 crystals, our DFT code and VASP agreed within 0.05 eV on a centre and 1 point on a share nine times in ten, but another choice of orbitals often changes a share by 10 to 60% of itself, and typically moves a centre by 0.1 eV, or by 0.3 for an early metal's d and 0.7 for a metal's p."}, "notes": ["Our DFT code projects the states on free atoms' orbitals, made orthogonal by Löwdin's method, and our own script averages over energy, so counts and shares are approximate.", "The remaining notes are on the crystal's structure and ground state.", "r²SCAN leaves the 4f electron of trivalent Ce at the Fermi level, which can make an insulator a metal. A partly filled 4f shell has several states in r²SCAN, and a calculation can end in one that is up to 0.1 eV per atom above the lowest.", "A partly filled 5f shell has several states in r²SCAN, and a calculation can end in one that is up to 0.1 eV per atom above the lowest, with another gap and another ranking of the magnetic orders.", "r²SCAN puts the filled 5f levels of plutonium too high and the empty ones too low, so the real gap may be much wider than r²SCAN's, as it was by 1.5 to 2 eV in our tests of three dioxides. Spin–orbit coupling, which is left out, splits the 5f bands of plutonium, and may change the band gap markedly.", "r²SCAN+rVV10 can choose the wrong magnetic order, or give one to a crystal that really has none."], "caution": "The crystal's structure or ground state is in some doubt; see the notes after the results.", "values": {"filled_shells": null, "shares_of_the_band_edges_percent": null}, "structure": {"cell": {"a": 4.116, "c": 15.482}, "sites": [["Ce", "1a", 0, 0, 0], ["Pu", "1b", 0, 0, 0.5], ["H", "1c", "1/3", "2/3", 0], ["H", "1f", "2/3", "1/3", 0.5], ["I", "2h", "1/3", "2/3", 0.3622], ["I", "2i", "2/3", "1/3", 0.1409]], "relaxed_in": "r²SCAN+rVV10", "starting_structure": "a calculated one from the Open Quantum Materials Database"}, "ground_state": {"method": "r²SCAN+rVV10", "program": "our DFT code", "energy_above_hull_meV_per_atom": 2, "magnetic_order": "antiferromagnetic", "kind_of_order_is_decided_in_this_method": false}, "notes_on_the_results": {"notes": ["A run for this analysis departs from the ground state's: a moment differs by 1.87 μB. So one of the two isn't converged, or they are in different states. For that reason its figures, which follow, don't count as the crystal's values. Filled states per atom, of the shells that this analysis covers, with their centre, and in brackets their mean energies around the 10% and the 90% mark: Ce 5d, 2.0 electrons at −3.39 eV (−8.93 to −2.18); Ce 4f, 1.2 electrons at −0.28 eV (−2.39 to 0.00); Pu 6d, 2.2 electrons at −4.27 eV (−12.24 to −2.16); Pu 5f, 5.3 electrons at −1.19 eV (−2.37 to −0.46); H 1s, 1.1 electrons at −3.46 eV (−5.03 to −2.14); I 5p, 5.1 electrons at −3.02 eV (−4.38 to −2.10). Energies are from the valence-band top, and states are counted down to −12 eV, or −17 for Ce 5d, Pu 6d and I 5p. A shell may have gaps between its marks, and a little weight in a distant band can pull either one far out. The d shells of Ce and Pu are wide enough to take in part of their neighbours' states, so their counts can be too high. In reality the 5f states of Pu are much changed by spin–orbit coupling and by correlation, which are left out, so their figures are only a rough guide.", "A run for this analysis departs from the ground state's: a moment differs by 1.87 μB. So one of the two isn't converged, or they are in different states. For that reason its figures, which follow, don't count as the crystal's values. States within 0.3 eV of the valence-band top: 96% Ce 4f, 2% I 5p and 2% Ce 5d. The highest filled state itself is 94% Ce 4f, 3% I 5p, 2% Ce 5d and 1% H 1s. States within 0.3 eV of the conduction-band bottom: 90% Pu 5f, 4% Pu 6d, 4% I 5p and 1% H 1s. The lowest empty state itself is 91% Pu 5f, 5% Pu 6d and 4% I 5p. The analysis covers only Ce 5d, Ce 4f, Pu 6d, Pu 5f, H 1s and I 5p, so any other shell, such as the s of Ce and Pu, counts among the other orbitals, however large its part. In reality the 5f states of Pu are much changed by spin–orbit coupling and by correlation, which are left out, so their figures are only a rough guide.", "The remaining notes are on the crystal's structure and ground state.", "The ground state's moments on plutonium are the spins alone, without the orbital moments that spin–orbit coupling brings. The real moments on plutonium, and their order, may be quite different, or they may vanish.", "The magnetic order is undecided, since the states that were compared may fill their orbitals differently.", "In its magnetic order, a distortion shifts atoms by up to 0.01 Å, which is averaged out in the structure that is given."]}, "run_times": {"this_property": ["Our DFT code, r²SCAN+rVV10 single point with density of states, with its SCF unconverged, 2 runs (16 atoms, 1,568-point k-mesh for the density of states, spin-polarised): 20 min (245 k-points) and 32 min (600 k-points) on 16 vCPUs (Intel Xeon).", "Our DFT code, r²SCAN+rVV10 single point with density of states, 2 runs (16 atoms, 1,568-point k-mesh for the density of states, spin-polarised): 15 min (245 k-points) and 99 min (600 k-points) on 32 vCPUs.", "Together these used 75 vCPU-hours."]}}